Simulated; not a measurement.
{"fragment": "SiBrCl", "formula": "SiBrCl", "face": "C54-TiSi₂(131)", "about": "Part of a network of reactions for the thermal atomic layer deposition of TiSi2 on itself. The slab was cut from the crystal at rev-vdW-DF2's lattice (a = 4.805, b = 8.267, c = 8.541 Å), and is 7.5 Å thick, with its lowest 50% of atoms held and Si and Ti outermost. In rev-vdW-DF2 its surface energy is 10% above that of the lowest face that was tried, (111), at chemical potentials midway between those of the film's equilibria with its two neighbouring solids. In rev-vdW-DF2's tests of this slab with Cl, CO and an adatom, a finer k-mesh than the energies' moved an energy of adsorption by up to 0.01 eV (0.8%), a wider cell (where the site was the same) by 0.008 eV (0.5%), and more held layers by 0.01 eV (0.7%), where the percentages are of those energies' mean size. By rev-vdW-DF2's static energies this ending would take up more Si even at the film's Si-poor limit, so a lone fragment here binds to a face that would probably be partly covered. The film is taken to be this form of the crystal, though it may grow in another, or be amorphous.", "method": "Plane-wave PAW DFT. rev-vdW-DF2 made the structures and vibrations, from starts that learned potentials proposed, and r²SCAN+rVV10, optB88-vdW and RPBE are single points on those structures. optB88-vdW is close kin to rev-vdW-DF2, so their agreement shows little, and RPBE has no dispersion, so it binds large fragments too weakly. A star marks what is adsorbed. Each fragment is alone in its cell on a clean face, where a film that grows is crowded and rough. Energies are electronic, with no zero-point energy unless they say so. The slab is Ti24Si48, with its lowest 36 atoms held, in a cell of 1.11 nm² by 22.5 Å, with a dipole correction. Its k-mesh is 2×2 shifted for structures and 3×3 shifted for energies, which are extrapolated from a Gaussian smearing of 0.2 eV. Each energy had a search for lower electronic states. rev-vdW-DF2's also tested for a magnet, and the other methods have spin only where it found one. Free molecules and solids were relaxed in rev-vdW-DF2 too, in cells and meshes of their own, and each method has one cutoff for them and the slab. Atoms count as bonded within 1.22 times the sum of their covalent radii plus 0.1 Å, and hollows of different stacking aren't told apart. Wavenumbers are with the slab held still, so by the reduced mass the stretch of a bond to one of its atoms is too low, by up to about half where that atom is much the lighter.", "search": "The learned potential PET-MAD relaxed 112 starts, which were made by docking it at random sites. It then tried 64 changes to the lowest. Another learned potential relaxed 144 more starts. DFT relaxed 2 of the proposed structures.", "known_errors": ["Against 9 binding energies of H, O and small molecules on Ru, Rh and Ir, derived from measurements, the mean absolute error was 0.33 eV (29% of the mean size) in rev-vdW-DF2, 0.49 (43%) in r²SCAN+rVV10, 0.33 (29%) in optB88-vdW and 0.29 (25%) in RPBE. In rev-vdW-DF2, all of them were too strong. RPBE's error is mostly that of NH₃ and two alkanes, which it binds too weakly or not at all. In rev-vdW-DF2, 7 differences between them of over 0.2 eV (0.61 on average) were 25% off, and 100% had the right sign. So rev-vdW-DF2 missed our pass mark (0.2 eV and 25%, with differences under 50% off and 85% right in sign). Trends between faces are barely tested. No measured case had a halogen, a precursor or a large ligand, or was on Mo or a compound.", "A random 75 early fragments were searched again, about three times as hard and from another seed. In rev-vdW-DF2 that found a state over 0.1 eV lower (3% of a mean formation energy) in 6 of them, by at most 0.8 eV. The larger ones among them had had about 50 to 65 starts on PET-MAD, where later ones have 112."], "first_starts_that_became_something_else_on_PET-MAD": {"Br* + Cl* + Si*": 33, "SiCl* + Br*": 24, "SiBr* + Cl*": 8}, "formation_energy_eV": {"reaction": "HCl(g) + SiH4(g) + HBr(g) → SiBrCl* + 3 H2(g)", "rev-vdW-DF2": -3.77, "r²SCAN+rVV10": -3.91, "optB88-vdW": -3.74, "RPBE": -2.73, "range": "1.18 eV, 33% of their mean size (0.17 eV without RPBE)", "signs": "agree"}, "in_rev-vdW-DF2": {"bonded": "Cl to 1 Ti; Si to 3 Si and 2 Ti; Br to 1 Ti", "bonds_to_the_slab_Å": {"Cl1–Ti(s)": [2.48], "Si2–Si(s)": [2.33, 2.37, 2.52], "Si2–Ti(s)": [2.75, 2.79], "Br3–Ti(s)": [2.66]}, "own_bonds_Å": {"Cl1–Si2": 2.33, "Si2–Br3": 2.5}, "bader_charge_e": -0.78, "bader_charges_e": {"Cl1": -0.67, "Si2": 0.43, "Br3": -0.54}, "work_function_eV": {"clean": 4.38, "with_it": 4.7}, "d_band_centre_of_the_bonded_atoms_when_clean_eV": 0.95, "largest_move_of_a_slab_atom_Å": 0.2, "wavenumbers_cm-1": "36 47 87 133 136 196 266 297 342", "structure_Å": "Cl1 0.00 0.00 2.39; Si2 -1.82 -0.45 1.01; Br3 -2.75 -2.14 2.61; Ti(s) 0.67 0.36 0.04; Si(s) -0.75 -1.67 -0.72; Si(s) -3.74 -0.41 -0.61; Si(s) -1.97 1.63 -0.04; Ti(s) -2.95 -2.75 0.02"}, "doubts": ["Some of these results are doubtful; see the notes after them."], "notes_on_the_results": {"doubts": ["In DFT 1 of its 2 starts didn't stay whole, and the lowest of those became SiCl* + Br*, so this minimum may be a high and short-lived one, whose energy is no guide to how strongly the face binds it."]}, "run_times": ["a search for a fragment's poses with the learned potential PET-MAD (75 atoms): 494 s on 16 vCPUs (Intel Xeon).", "relaxations with a learned potential, and not DFT (75 atoms): 16 s on one shared H100.", "rev-vdW-DF2 relaxation of a slab, 3 runs (72 to 75 atoms): 31 to 116 s each on 16 vCPUs (AMD EPYC, Intel Xeon).", "rev-vdW-DF2 single point on a slab, with a search for lower electronic states, 3 runs (72 to 75 atoms): 17 to 348 s each on 16 vCPUs (AMD EPYC, Intel Xeon).", "r²SCAN+rVV10 single point on a slab, with a search for lower electronic states, 2 runs (72 to 75 atoms): 82 to 97 s each on 16 vCPUs (AMD EPYC).", "optB88-vdW single point on a slab, with a search for lower electronic states, 2 runs (72 to 75 atoms): 41 to 90 s each on 16 vCPUs (AMD EPYC, Intel Xeon).", "RPBE single point on a slab, with a search for lower electronic states, 2 runs (72 to 75 atoms): 31 to 38 s each on 16 vCPUs (Intel Xeon).", "rev-vdW-DF2 force constants of an adsorbate by finite differences in the DFT code (75 atoms): 427 s on 16 vCPUs (Intel Xeon)."]}